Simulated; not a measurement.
{"material": "Rh₂Ge on AlN(000-1)", "family": "contacts to nitride semiconductors", "design": {"semiconductor": "AlN", "face": "(000-1)", "contact": "Rh2Ge"}, "name": "Rh₂Ge on AlN(000-1)", "semiconductor": "AlN", "semiconductor_face": "(000-1)", "contact": "Rh2Ge", "contact_structure": "Co₂Si type", "contact_space_group": "Pnma", "spin": "none, so any magnetic order is left out", "terminating_element": null, "segregated_element": null, "method": "Periodic cells of alternating semiconductor and contact, each with two interfaces and its own orientation of the contact, which takes the strain. The learned potential PET-MAD chose each cell's endings and arrangement. Our DFT code then relaxed all but the semiconductor's middle in r²SCAN (PAW, 480 eV). A barrier joins r²SCAN's Fermi level to the bulk's HSE06 band edges through the electrostatic potential in that middle, with spin–orbit coupling in the valence edge. It is the named face's, and the interface energy is the mean of that face's and the opposite one's. The interface energy is against the bulk semiconductor and the strained contact, whose strain energy is the learned potential's, at the chemical potentials given, which are in the middle of any range that is left free, and against the pure element for any added atoms. That with no reservoir has each cell at the potentials that favour it least, of those that the two crystals allow. A relaxation has settled once its forces are under 0.12 eV/Å and the next step promises under 0.03 eV, or once they are under 0.35 eV/Å and two steps have gained under 0.03 eV.", "check_against_measurements": {"summary": "This method failed its comparison with measurements on such contacts. Against published electron barriers of 13 contacts on GaN and AlN, it was 1.16 eV off (root mean square), though studies of n-type and p-type layers differ by more than that among themselves. Within one study, the difference between two contacts was 1.00 eV off, which is worse than the 0.42 eV of predicting none. AlGaN₂, BN, most compounds and interface energies are unchecked. That comparison came before the search was made to favour stoichiometric faces, and a rerun of most of its cases was still worse than predicting none. The calculated gaps of GaN and AlN are 3.15 and 5.61 eV, against a measured 3.43 (Liu et al., MRS Proceedings) and 6.02 (Physical Review B 82, 075208, 2010). So these values are this method's, and aren't known to be a real contact's.", "properties": {}}, "notes": ["on this polar face the barrier is rough, as the potential's slope in the semiconductor's middle is followed in a straight line to the face", "every interface is clean and at 0 K; the search lets the outer 3 to 4 Å of each crystal mix, which for a reactive metal can take up most or all of the contact, as that may be only 11 Å thick", "the search is short and can miss the lowest arrangement, and the barriers have no image lowering or band bending", "the k-mesh is shifted to leave out the zone's centre, so states at a band's very edge aren't sampled; a negative barrier means that the Fermi level lies in the band, and its size is rough", "VASP supplied the band edges' small steps from the k-mesh to the true extrema, and the spin–orbit shift", "in choosing the cells, any more or less N than a stoichiometric face has was priced at whichever end of the semiconductor's range of chemical potentials favours it least", "the search could add or remove outer atoms, so the element that meets the contact needn't be the one that usually ends this face"], "electron_barrier_eV": 3.3, "hole_barrier_eV": 2.31, "hse06_band_gap_eV": 5.61, "interface_energy_J_per_m2": 2.15, "interface_energy_with_no_reservoir_J_per_m2": 2.36, "values_are": "means over the cells", "cells_without_a_result": 0, "barrier_standard_error_eV": 0.19, "barrier_standard_error_is": "from the 0.27 eV by which such a contact's cells usually scatter", "chemical_potentials_against_the_elements_eV": {"Al": -1.63, "N": -1.63, "Rh": -0.35, "Ge": -0.7}, "cells": [{"contact_face": "(001)", "contact_strains_percent": [3.3, -2.0], "area_angstrom2": 66.8, "formula": "Al72Ge24N72Rh45", "electron_barrier_eV": 3.48, "hole_barrier_eV": 2.13, "interface_energy_J_per_m2": 2.21, "rough_electron_barrier_at_the_opposite_face_eV": 2.69, "k_mesh": [6, 2, 1], "largest_force_eV_per_angstrom": 0.018, "relaxation_settled": true, "thickest_mixed_layer_angstrom": 0.0, "contact_atoms": 69, "contact_atoms_over_3.6_angstrom_from_the_semiconductors": 49, "structure_from_the_learned_potential": {"lattice_angstrom": [[4.659, 2.69, 0.0], [-6.212, 10.759, 0.0], [3.746, -3.815, 37.587]], "species": ["Rh", "Rh", "Rh", "Ge", "Ge", "Ge", "Rh", "Rh", "Rh", "Rh", "Rh", "Rh", "Ge", "Ge", "Ge", "Rh", "Rh", "Rh", "Al", "Al", "Al", "Al", "Al", "Al", "Al", "Al", "N", "N", "N", "N", "N", "N", "N", "N", "Al", "Al", "Al", "Al", "Al", "Al", "Al", "Al", "N", "N", "N", "N", "N", "N", "N", "N", "Al", "Al", "Al", "Al", "Al", "Al", "Al", "Al", "N", "N", "N", "N", "N", "N", "N", "N", "Al", "Al", "Al", "Al", "Al", "Al", "Al", "Al", "N", "N", "N", "N", "N", "N", "N", "N", "Al", "Al", "Al", "Al", "Al", "Al", "Al", "Al", "N", "N", "N", "N", "N", "N", "N", "N", "Al", "Al", "Al", "Al", "Al", "Al", "Al", "Al", "N", "N", "N", "N", "N", "N", "N", "N", "Al", "Al", "Al", "Al", "Al", "Al", "Al", "Al", "N", "N", "N", "N", "N", "N", "N", "N", "Al", "Al", "Al", "Al", "Al", "Al", "Al", "Al", "N", "N", "N", "N", "N", "N", "N", "N", "Al", "Al", "Al", "Al", "Al", "Al", "Al", "Al", "N", "N", "N", "N", "N", "N", "N", "N", "Ge", "Ge", "Ge", "Rh", "Rh", "Rh", "Rh", "Rh", "Rh", "Ge", "Ge", "Ge", "Rh", "Rh", "Rh", "Rh", "Rh", "Rh", "Ge", "Ge", "Ge", "Rh", "Rh", "Rh", "Rh", "Rh", "Rh", "Ge", "Ge", "Ge", "Rh", "Rh", "Rh", "Rh", "Rh", "Rh", "Ge", "Ge", "Ge", "Rh", "Rh", "Rh", "Rh", "Rh", "Rh", "Ge", "Ge", "Ge", "Rh", "Rh", "Rh"], "cartesian_positions_angstrom": [[-1.324, 4.621, -15.09], [-3.43, 8.214, -15.098], [0.737, 0.998, -15.095], [-3.353, 10.622, -14.334], [0.862, 3.442, -14.313], [-1.252, 7.1, -14.321], [-1.315, 11.795, -14.179], [2.931, 4.69, -14.097], [0.864, 8.265, -14.097], [0.374, 5.596, -13.02], [2.411, 1.971, -12.933], [-1.75, 9.174, -12.936], [-0.168, 0.576, -12.804], [-4.248, 7.637, -12.807], [-2.226, 4.097, -12.77], [-4.389, 10.016, -12.22], [-0.099, 3.041, -12.08], [-2.074, 6.465, -12.085], [0.03, 5.396, -10.462], [-1.582, 8.193, -10.343], [1.649, 2.6, -10.344], [-3.131, 10.744, -10.214], [-6.153, 10.739, -10.21], [-4.648, 8.129, -10.21], [3.092, 5.343, -10.161], [1.515, 8.075, -10.165], [-1.523, 6.309, -9.776], [0.045, 3.594, -9.777], [1.543, 6.27, -9.686], [3.126, 3.555, -9.666], [-0.017, 8.997, -9.669], [-1.575, 11.643, -9.644], [1.559, 0.899, -9.572], [-3.099, 8.968, -9.572], [-1.542, 6.293, -7.802], [0.02, 3.587, -7.802], [1.542, 6.27, -7.76], [3.108, 3.566, -7.742], [-0.016, 8.978, -7.743], [-1.562, 11.65, -7.714], [1.554, 0.899, -7.689], [-3.103, 8.966, -7.689], [-1.542, 2.693, -7.228], [-3.097, 5.387, -7.227], [-0.01, 5.373, -7.22], [1.546, 2.704, -7.168], [-1.543, 8.055, -7.168], [-1.558, 13.443, -7.154], [-0.007, 10.757, -7.154], [-3.104, 10.759, -7.132], [-4.66, 8.066, -5.249], [-3.104, 10.76, -5.238], [1.559, 8.071, -5.286], [-1.546, 8.059, -5.258], [3.111, 5.383, -5.286], [-0.004, 5.376, -5.284], [-0.003, 0.0, -5.249], [1.548, 2.7, -5.258], [-1.55, 11.657, -4.674], [1.55, 0.903, -4.683], [0.006, 8.958, -4.69], [-3.102, 8.959, -4.683], [1.552, 6.275, -4.713], [-1.552, 6.267, -4.692], [3.103, 3.595, -4.69], [-0.007, 3.591, -4.692], [-1.553, 11.656, -2.781], [1.553, 0.897, -2.781], [0.0, 8.966, -2.781], [-3.106, 8.966, -2.781], [1.553, 6.276, -2.781], [-1.553, 6.276, -2.781], [3.106, 3.586, -2.781], [0.0, 3.586, -2.781], [-4.659, 8.069, -2.193], [-3.106, 10.759, -2.193], [1.553, 8.069, -2.193], [-1.553, 8.069, -2.193], [3.106, 5.38, -2.193], [0.0, 5.38, -2.193], [0.0, 0.0, -2.193], [1.553, 2.69, -2.193], [-4.659, 8.069, -0.294], [-3.106, 10.759, -0.294], [1.553, 8.069, -0.294], [-1.553, 8.069, -0.294], [3.106, 5.38, -0.294], [0.0, 5.38, -0.294], [0.0, 0.0, -0.294], [1.553, 2.69, -0.294], [-1.553, 11.656, 0.294], [1.553, 0.897, 0.294], [0.0, 8.966, 0.294], [-3.106, 8.966, 0.294], [1.553, 6.276, 0.294], [-1.553, 6.276, 0.294], [3.106, 3.586, 0.294], [0.0, 3.586, 0.294], [-1.553, 11.656, 2.193], [1.553, 0.897, 2.193], [0.0, 8.966, 2.193], [-3.106, 8.966, 2.193], [1.553, 6.276, 2.193], [-1.553, 6.276, 2.193], [3.106, 3.586, 2.193], [0.0, 3.586, 2.193], [-4.659, 8.069, 2.781], [-3.106, 10.759, 2.781], [1.553, 8.069, 2.781], [-1.553, 8.069, 2.781], [3.106, 5.38, 2.781], [0.0, 5.38, 2.781], [0.0, 0.0, 2.781], [1.553, 2.69, 2.781], [-4.66, 8.069, 4.676], [-3.105, 10.759, 4.681], [1.553, 8.068, 4.676], [-1.554, 8.068, 4.687], [3.109, 5.381, 4.686], [0.0, 5.379, 4.681], [0.004, 0.0, 4.686], [1.556, 2.691, 4.681], [-1.552, 11.651, 5.274], [1.558, 0.898, 5.276], [0.004, 8.968, 5.272], [-3.113, 8.964, 5.271], [1.55, 6.278, 5.274], [-1.558, 6.27, 5.271], [3.107, 3.586, 5.27], [0.005, 3.589, 5.276], [-3.116, 8.962, 7.169], [-1.562, 6.268, 7.169], [0.006, 8.969, 7.168], [3.105, 3.586, 7.171], [1.547, 6.278, 7.173], [-1.554, 11.649, 7.174], [0.012, 3.595, 7.18], [-4.646, 11.662, 7.18], [-1.549, 8.071, 7.712], [-1.55, 2.698, 7.74], [-6.203, 10.757, 7.74], [-0.009, 5.395, 7.772], [-3.097, 10.743, 7.773], [1.558, 2.692, 7.784], [1.544, 8.061, 7.798], [-0.01, 10.755, 7.798], [-1.58, 8.05, 9.583], [0.031, 0.042, 9.624], [-1.5, 2.692, 9.624], [-0.052, 5.41, 9.68], [-3.103, 10.696, 9.682], [-3.08, 5.373, 9.711], [-4.648, 8.091, 9.711], [1.572, 2.699, 9.718], [3.144, 3.606, 10.175], [0.006, 3.625, 10.194], [-4.62, 11.639, 10.195], [-0.017, 8.954, 10.24], [-1.598, 6.325, 10.238], [-3.082, 8.899, 10.24], [-1.576, 11.692, 10.251], [1.573, 6.233, 10.253], [-2.208, 12.16, 12.025], [1.657, 5.448, 12.025], [-0.332, 8.776, 12.109], [-2.401, 7.591, 12.105], [-0.293, 3.922, 12.275], [-4.509, 11.244, 12.277], [3.389, 3.75, 12.306], [0.122, 6.685, 13.393], [-1.915, 10.219, 13.398], [-4.016, 9.014, 13.458], [-1.968, 5.464, 13.456], [0.522, 2.098, 13.613], [0.604, 9.312, 14.303], [-1.432, 12.871, 14.307], [2.662, 5.766, 14.305], [-3.816, 11.645, 14.956], [0.401, 4.327, 14.957], [-1.742, 7.964, 14.999], [0.42, 6.816, 15.804], [-1.654, 10.411, 15.809], [2.492, 3.24, 15.668], [-2.118, 5.352, 15.972], [-4.187, 8.94, 15.976], [-0.105, 1.733, 15.965], [-0.072, 8.927, 17.07], [-2.136, 12.523, 17.056], [2.008, 5.343, 17.057], [-2.61, 7.458, 17.279], [-4.674, 11.062, 17.257], [-0.524, 3.87, 17.259], [-0.466, 6.297, 18.072], [-2.542, 9.898, 18.078], [1.605, 2.722, 18.033], [-2.792, 4.959, 18.723], [-4.866, 8.554, 18.734], [-0.727, 1.372, 18.731], [-0.281, 8.818, 19.536], [-2.344, 12.398, 19.527], [1.799, 5.213, 19.528], [-2.4, 7.585, 19.742], [-4.461, 11.18, 19.73], [-0.322, 3.991, 19.736], [0.204, 6.695, 20.793], [-1.887, 10.285, 20.821], [2.262, 3.09, 20.811], [-1.917, 5.467, 21.011], [-3.994, 9.065, 21.037], [0.154, 1.878, 21.038], [0.566, 9.328, 21.839], [-1.468, 12.903, 21.825], [2.666, 5.69, 21.834]]}, "structure_relaxed_in_r2scan": {"lattice_angstrom": [[4.659, 2.69, 0.0], [-6.212, 10.759, 0.0], [3.752, -3.808, 37.604]], "species": ["Rh", "Rh", "Rh", "Ge", "Ge", "Ge", "Rh", "Rh", "Rh", "Rh", "Rh", "Rh", "Ge", "Ge", "Ge", "Rh", "Rh", "Rh", "Al", "Al", "Al", "Al", "Al", "Al", "Al", "Al", "N", "N", "N", "N", "N", "N", "N", "N", "Al", "Al", "Al", "Al", "Al", "Al", "Al", "Al", "N", "N", "N", "N", "N", "N", "N", "N", "Al", "Al", "Al", "Al", "Al", "Al", "Al", "Al", "N", "N", "N", "N", "N", "N", "N", "N", "Al", "Al", "Al", "Al", "Al", "Al", "Al", "Al", "N", "N", "N", "N", "N", "N", "N", "N", "Al", "Al", "Al", "Al", "Al", "Al", "Al", "Al", "N", "N", "N", "N", "N", "N", "N", "N", "Al", "Al", "Al", "Al", "Al", "Al", "Al", "Al", "N", "N", "N", "N", "N", "N", "N", "N", "Al", "Al", "Al", "Al", "Al", "Al", "Al", "Al", "N", "N", "N", "N", "N", "N", "N", "N", "Al", "Al", "Al", "Al", "Al", "Al", "Al", "Al", "N", "N", "N", "N", "N", "N", "N", "N", "Al", "Al", "Al", "Al", "Al", "Al", "Al", "Al", "N", "N", "N", "N", "N", "N", "N", "N", "Ge", "Ge", "Ge", "Rh", "Rh", "Rh", "Rh", "Rh", "Rh", "Ge", "Ge", "Ge", "Rh", "Rh", "Rh", "Rh", "Rh", "Rh", "Ge", "Ge", "Ge", "Rh", "Rh", "Rh", "Rh", "Rh", "Rh", "Ge", "Ge", "Ge", "Rh", "Rh", "Rh", "Rh", "Rh", "Rh", "Ge", "Ge", "Ge", "Rh", "Rh", "Rh", "Rh", "Rh", "Rh", "Ge", "Ge", "Ge", "Rh", "Rh", "Rh"], "cartesian_positions_angstrom": [[-1.333, 4.61, -15.099], [-3.439, 8.204, -15.108], [0.724, 0.982, -15.105], [-3.361, 10.612, -14.334], [0.819, 3.417, -14.312], [-1.286, 7.066, -14.318], [-1.33, 11.783, -14.189], [2.894, 4.654, -14.11], [0.821, 8.248, -14.112], [0.36, 5.586, -13.03], [2.405, 1.968, -12.93], [-1.748, 9.166, -12.94], [-0.191, 0.558, -12.829], [-4.267, 7.626, -12.833], [-2.248, 4.082, -12.808], [-4.397, 10.014, -12.24], [-0.135, 3.008, -12.104], [-2.118, 6.45, -12.106], [0.03, 5.396, -10.473], [-1.581, 8.191, -10.367], [1.644, 2.604, -10.366], [-3.127, 10.748, -10.253], [-6.155, 10.751, -10.217], [-4.637, 8.124, -10.219], [3.098, 5.344, -10.173], [1.519, 8.081, -10.175], [-1.522, 6.309, -9.752], [0.044, 3.596, -9.751], [1.548, 6.273, -9.683], [3.121, 3.555, -9.658], [-0.019, 8.995, -9.66], [-1.571, 11.645, -9.653], [1.565, 0.902, -9.573], [-3.094, 8.974, -9.574], [-1.54, 6.293, -7.812], [0.021, 3.589, -7.811], [1.545, 6.272, -7.776], [3.106, 3.569, -7.754], [-0.015, 8.975, -7.756], [-1.561, 11.651, -7.739], [1.557, 0.899, -7.706], [-3.101, 8.968, -7.708], [-1.542, 2.694, -7.213], [-3.097, 5.387, -7.213], [-0.007, 5.376, -7.205], [1.547, 2.703, -7.158], [-1.544, 8.057, -7.159], [-1.557, 13.443, -7.153], [-0.007, 10.758, -7.154], [-3.102, 10.761, -7.13], [-4.66, 8.067, -5.257], [-3.103, 10.761, -5.245], [1.558, 8.071, -5.289], [-1.547, 8.06, -5.263], [3.11, 5.384, -5.289], [-0.004, 5.377, -5.288], [-0.003, -0.0, -5.257], [1.548, 2.699, -5.262], [-1.55, 11.658, -4.67], [1.551, 0.902, -4.679], [0.006, 8.961, -4.685], [-3.102, 8.961, -4.679], [1.552, 6.276, -4.703], [-1.552, 6.269, -4.686], [3.104, 3.594, -4.685], [-0.006, 3.591, -4.686], [-1.553, 11.656, -2.781], [1.553, 0.897, -2.781], [0.0, 8.966, -2.781], [-3.106, 8.966, -2.781], [1.553, 6.276, -2.781], [-1.553, 6.276, -2.781], [3.106, 3.586, -2.781], [0.0, 3.586, -2.781], [-4.659, 8.069, -2.193], [-3.106, 10.759, -2.193], [1.553, 8.069, -2.193], [-1.553, 8.069, -2.193], [3.106, 5.38, -2.193], [0.0, 5.38, -2.193], [0.0, 0.0, -2.193], [1.553, 2.69, -2.193], [-4.659, 8.069, -0.294], [-3.106, 10.759, -0.294], [1.553, 8.069, -0.294], [-1.553, 8.069, -0.294], [3.106, 5.38, -0.294], [0.0, 5.38, -0.294], [0.0, 0.0, -0.294], [1.553, 2.69, -0.294], [-1.553, 11.656, 0.294], [1.553, 0.897, 0.294], [0.0, 8.966, 0.294], [-3.106, 8.966, 0.294], [1.553, 6.276, 0.294], [-1.553, 6.276, 0.294], [3.106, 3.586, 0.294], [0.0, 3.586, 0.294], [-1.553, 11.656, 2.193], [1.553, 0.897, 2.193], [0.0, 8.966, 2.193], [-3.106, 8.966, 2.193], [1.553, 6.276, 2.193], [-1.553, 6.276, 2.193], [3.106, 3.586, 2.193], [0.0, 3.586, 2.193], [-4.659, 8.069, 2.781], [-3.106, 10.759, 2.781], [1.553, 8.069, 2.781], [-1.553, 8.069, 2.781], [3.106, 5.38, 2.781], [0.0, 5.38, 2.781], [0.0, 0.0, 2.781], [1.553, 2.69, 2.781], [-4.661, 8.069, 4.677], [-3.107, 10.759, 4.683], [1.551, 8.068, 4.677], [-1.555, 8.069, 4.689], [3.107, 5.382, 4.688], [-0.002, 5.379, 4.683], [0.002, 0.001, 4.689], [1.553, 2.69, 4.684], [-1.553, 11.651, 5.268], [1.558, 0.898, 5.272], [0.005, 8.969, 5.267], [-3.114, 8.964, 5.266], [1.549, 6.279, 5.268], [-1.559, 6.271, 5.266], [3.106, 3.586, 5.265], [0.003, 3.59, 5.272], [-3.117, 8.962, 7.167], [-1.563, 6.268, 7.168], [0.006, 8.97, 7.167], [3.102, 3.585, 7.168], [1.545, 6.278, 7.171], [-1.556, 11.648, 7.171], [0.009, 3.595, 7.181], [-4.647, 11.66, 7.181], [-1.548, 8.072, 7.704], [-1.553, 2.696, 7.729], [-6.207, 10.757, 7.729], [-0.012, 5.397, 7.763], [-3.097, 10.74, 7.764], [1.555, 2.691, 7.77], [1.544, 8.061, 7.787], [-0.011, 10.756, 7.787], [-1.575, 8.056, 9.577], [0.022, 0.04, 9.621], [-1.508, 2.689, 9.621], [-0.053, 5.41, 9.68], [-3.106, 10.698, 9.68], [-3.084, 5.369, 9.709], [-4.657, 8.093, 9.709], [1.563, 2.696, 9.708], [3.136, 3.604, 10.166], [-0.002, 3.625, 10.176], [-4.626, 11.635, 10.176], [-0.017, 8.957, 10.226], [-1.603, 6.331, 10.227], [-3.083, 8.896, 10.228], [-1.585, 11.696, 10.24], [1.571, 6.228, 10.24], [-2.19, 12.147, 12.032], [1.657, 5.477, 12.032], [-0.326, 8.781, 12.101], [-2.385, 7.6, 12.072], [-0.274, 3.913, 12.271], [-4.511, 11.259, 12.271], [3.364, 3.736, 12.292], [0.102, 6.687, 13.39], [-1.925, 10.198, 13.393], [-4.004, 9.005, 13.496], [-1.969, 5.483, 13.497], [0.479, 2.071, 13.632], [0.602, 9.314, 14.281], [-1.402, 12.853, 14.281], [2.662, 5.811, 14.279], [-3.794, 11.678, 14.943], [0.449, 4.329, 14.945], [-1.731, 7.968, 15.006], [0.422, 6.807, 15.807], [-1.657, 10.414, 15.811], [2.506, 3.242, 15.703], [-2.122, 5.347, 15.998], [-4.19, 8.944, 15.998], [-0.106, 1.736, 15.974], [-0.059, 8.932, 17.073], [-2.111, 12.53, 17.07], [2.029, 5.358, 17.072], [-2.601, 7.465, 17.27], [-4.646, 11.077, 17.227], [-0.497, 3.89, 17.23], [-0.475, 6.301, 18.074], [-2.542, 9.89, 18.083], [1.608, 2.724, 18.044], [-2.8, 4.958, 18.738], [-4.866, 8.55, 18.739], [-0.719, 1.378, 18.729], [-0.273, 8.819, 19.548], [-2.325, 12.411, 19.54], [1.813, 5.218, 19.542], [-2.392, 7.589, 19.734], [-4.44, 11.189, 19.7], [-0.308, 3.998, 19.708], [0.193, 6.684, 20.801], [-1.898, 10.279, 20.82], [2.256, 3.084, 20.812], [-1.919, 5.462, 21.022], [-3.997, 9.064, 21.049], [0.156, 1.876, 21.045], [0.567, 9.325, 21.835], [-1.457, 12.911, 21.817], [2.672, 5.697, 21.825]]}}, {"contact_face": "(100)", "contact_strains_percent": [2.5, -6.1], "area_angstrom2": 58.5, "formula": "Al63Ge20N63Rh34", "electron_barrier_eV": 3.13, "hole_barrier_eV": 2.48, "interface_energy_J_per_m2": 2.09, "rough_electron_barrier_at_the_opposite_face_eV": 2.38, "k_mesh": [4, 4, 1], "largest_force_eV_per_angstrom": 0.044, "relaxation_settled": true, "thickest_mixed_layer_angstrom": 0.0, "contact_atoms": 54, "contact_atoms_over_3.6_angstrom_from_the_semiconductors": 38, "structure_from_the_learned_potential": {"lattice_angstrom": [[6.212, 5.38, 0.0], [-7.765, 2.69, 0.0], [1.316, 2.979, 36.183]], "species": ["Ge", "Ge", "Rh", "Rh", "Rh", "Rh", "Rh", "Rh", "Rh", "Ge", "Rh", "Ge", "Ge", "Ge", "Rh", "Rh", "Al", "Al", "Al", "Al", "Al", "Al", "Al", "N", "N", "N", "N", "N", "N", "N", "Al", "Al", "Al", "Al", "Al", "Al", "Al", "N", "N", "N", "N", "N", "N", "N", "Al", "Al", "Al", "Al", "Al", "Al", "Al", "N", "N", "N", "N", "N", "N", "N", "Al", "Al", "Al", "Al", "Al", "Al", "Al", "N", "N", "N", "N", "N", "N", "N", "Al", "Al", "Al", "Al", "Al", "Al", "Al", "N", "N", "N", "N", "N", "N", "N", "Al", "Al", "Al", "Al", "Al", "Al", "Al", "N", "N", "N", "N", "N", "N", "N", "Al", "Al", "Al", "Al", "Al", "Al", "Al", "N", "N", "N", "N", "N", "N", "N", "Al", "Al", "Al", "Al", "Al", "Al", "Al", "N", "N", "N", "N", "N", "N", "N", "Al", "Al", "Al", "Al", "Al", "Al", "Al", "N", "N", "N", "N", "N", "N", "N", "Ge", "Ge", "Ge", "Ge", "Rh", "Rh", "Rh", "Rh", "Rh", "Rh", "Rh", "Rh", "Ge", "Ge", "Ge", "Ge", "Rh", "Rh", "Rh", "Rh", "Rh", "Rh", "Rh", "Rh", "Ge", "Ge", "Ge", "Ge", "Rh", "Rh", "Rh", "Rh", "Rh", "Rh", "Rh", "Rh", "Ge", "Ge"], "cartesian_positions_angstrom": [[-1.784, 1.298, -15.358], [1.295, 3.962, -15.324], [-3.336, 3.14, -15.17], [-0.207, 5.754, -15.079], [2.667, 2.312, -14.206], [5.838, 5.068, -14.156], [2.393, 6.061, -13.948], [-0.851, 3.184, -13.942], [-2.58, 5.108, -12.945], [3.725, 4.284, -12.854], [-5.575, 2.536, -12.795], [0.649, 1.67, -12.741], [-0.288, 5.724, -12.704], [-3.192, 2.82, -12.686], [1.354, 3.984, -12.413], [-1.62, 1.065, -12.015], [-3.058, 5.368, -10.384], [-4.707, 2.685, -10.308], [3.038, 5.319, -10.281], [-7.706, 2.688, -10.284], [1.546, 2.749, -10.22], [0.066, 5.327, -10.188], [-1.579, 2.705, -10.135], [-1.514, 6.277, -9.72], [-1.56, 0.853, -9.72], [-3.142, 3.597, -9.68], [-6.214, 3.626, -9.665], [3.159, 3.553, -9.664], [1.57, 6.289, -9.64], [-0.036, 3.567, -9.577], [-1.549, 6.275, -7.773], [-1.56, 0.882, -7.744], [-3.127, 3.598, -7.753], [3.128, 3.575, -7.747], [-6.21, 3.596, -7.743], [1.561, 6.286, -7.73], [-0.003, 3.585, -7.68], [-0.003, 0.0, -7.199], [-1.574, 2.676, -7.19], [3.111, 5.371, -7.182], [-3.088, 5.38, -7.176], [0.001, 5.39, -7.173], [-4.664, 2.697, -7.171], [1.564, 2.694, -7.167], [-4.659, 2.692, -5.261], [-3.099, 5.38, -5.264], [-1.561, 2.685, -5.263], [-0.001, 5.386, -5.26], [0.001, -0.001, -5.27], [1.56, 2.689, -5.257], [3.108, 5.376, -5.263], [-6.214, 3.584, -4.689], [3.11, 3.585, -4.687], [-3.106, 3.587, -4.688], [-1.552, 6.28, -4.687], [-1.552, 0.894, -4.692], [-0.004, 3.585, -4.698], [1.556, 6.275, -4.69], [-6.212, 3.586, -2.781], [3.106, 3.586, -2.781], [-3.106, 3.586, -2.781], [-1.553, 6.276, -2.781], [-1.553, 0.897, -2.781], [0.0, 3.586, -2.781], [1.553, 6.276, -2.781], [-4.659, 2.69, -2.193], [-3.106, 5.38, -2.193], [-1.553, 2.69, -2.193], [0.0, 5.38, -2.193], [0.0, 0.0, -2.193], [1.553, 2.69, -2.193], [3.106, 5.38, -2.193], [-4.659, 2.69, -0.294], [-3.106, 5.38, -0.294], [-1.553, 2.69, -0.294], [0.0, 5.38, -0.294], [0.0, 0.0, -0.294], [1.553, 2.69, -0.294], [3.106, 5.38, -0.294], [-6.212, 3.586, 0.294], [3.106, 3.586, 0.294], [-3.106, 3.586, 0.294], [-1.553, 6.276, 0.294], [-1.553, 0.897, 0.294], [0.0, 3.586, 0.294], [1.553, 6.276, 0.294], [-6.212, 3.586, 2.193], [3.106, 3.586, 2.193], [-3.106, 3.586, 2.193], [-1.553, 6.276, 2.193], [-1.553, 0.897, 2.193], [0.0, 3.586, 2.193], [1.553, 6.276, 2.193], [-4.659, 2.69, 2.781], [-3.106, 5.38, 2.781], [-1.553, 2.69, 2.781], [0.0, 5.38, 2.781], [0.0, 0.0, 2.781], [1.553, 2.69, 2.781], [3.106, 5.38, 2.781], [-4.658, 2.69, 4.682], [-3.104, 5.382, 4.678], [-1.547, 2.69, 4.679], [-0.0, 5.38, 4.68], [0.001, -0.001, 4.675], [1.55, 2.689, 4.674], [3.108, 5.379, 4.682], [-6.217, 3.588, 5.276], [3.101, 3.58, 5.272], [-3.1, 3.589, 5.266], [-1.554, 6.28, 5.283], [-1.547, 0.896, 5.277], [0.004, 3.588, 5.281], [1.552, 6.273, 5.27], [-3.095, 3.592, 7.158], [3.094, 3.576, 7.163], [1.546, 6.272, 7.164], [-6.219, 3.586, 7.17], [-1.538, 0.901, 7.172], [0.004, 3.591, 7.182], [-1.553, 6.28, 7.183], [-4.656, 2.697, 7.716], [3.119, 5.372, 7.736], [-3.117, 5.388, 7.767], [-1.545, 2.693, 7.769], [-0.008, 5.381, 7.782], [1.548, 2.677, 7.807], [-7.759, 2.689, 7.821], [-4.615, 2.678, 9.586], [3.104, 5.391, 9.604], [-3.144, 5.371, 9.653], [-1.532, 2.751, 9.672], [0.007, 5.368, 9.703], [1.51, 2.661, 9.72], [-1.533, 8.05, 9.728], [1.578, 6.289, 10.119], [-3.113, 3.6, 10.173], [-1.54, 0.925, 10.226], [3.069, 3.599, 10.253], [-1.598, 6.253, 10.279], [0.002, 3.596, 10.299], [-6.16, 3.522, 10.306], [-1.952, 1.177, 12.073], [2.673, 3.9, 12.123], [-5.543, 3.162, 12.148], [-1.81, 5.773, 12.169], [1.81, 6.268, 12.207], [-3.008, 3.415, 12.286], [0.078, 4.164, 12.444], [4.599, 4.599, 13.526], [1.557, 2.244, 13.548], [-0.21, 6.774, 13.799], [-1.202, 2.158, 14.17], [1.865, 4.831, 14.572], [-3.533, 1.724, 14.745], [-4.303, 5.58, 14.927], [-0.514, 4.339, 14.96], [0.169, 0.404, 15.05], [-2.033, 6.037, 15.718], [-5.125, 3.334, 15.496], [0.839, 2.695, 16.274], [4.036, 5.546, 16.23], [0.584, 6.225, 16.584], [-2.474, 3.403, 16.479], [-4.245, 5.522, 17.338], [-7.363, 2.816, 17.444], [1.995, 4.602, 17.66], [-1.133, 1.914, 17.798], [-1.918, 5.931, 18.122], [-4.984, 3.259, 17.932], [-0.344, 4.165, 18.362], [-3.493, 1.466, 18.388], [1.371, 2.17, 19.132], [4.421, 4.898, 19.115], [0.159, 6.727, 19.389], [-2.991, 4.036, 19.382], [1.849, 4.718, 20.166], [-1.283, 2.041, 20.259], [-4.393, 5.646, 20.69], [-7.46, 3.005, 20.598]]}, "structure_relaxed_in_r2scan": {"lattice_angstrom": [[6.212, 5.38, 0.0], [-7.765, 2.69, 0.0], [1.303, 2.991, 36.142]], "species": ["Ge", "Ge", "Rh", "Rh", "Rh", "Rh", "Rh", "Rh", "Rh", "Ge", "Rh", "Ge", "Ge", "Ge", "Rh", "Rh", "Al", "Al", "Al", "Al", "Al", "Al", "Al", "N", "N", "N", "N", "N", "N", "N", "Al", "Al", "Al", "Al", "Al", "Al", "Al", "N", "N", "N", "N", "N", "N", "N", "Al", "Al", "Al", "Al", "Al", "Al", "Al", "N", "N", "N", "N", "N", "N", "N", "Al", "Al", "Al", "Al", "Al", "Al", "Al", "N", "N", "N", "N", "N", "N", "N", "Al", "Al", "Al", "Al", "Al", "Al", "Al", "N", "N", "N", "N", "N", "N", "N", "Al", "Al", "Al", "Al", "Al", "Al", "Al", "N", "N", "N", "N", "N", "N", "N", "Al", "Al", "Al", "Al", "Al", "Al", "Al", "N", "N", "N", "N", "N", "N", "N", "Al", "Al", "Al", "Al", "Al", "Al", "Al", "N", "N", "N", "N", "N", "N", "N", "Al", "Al", "Al", "Al", "Al", "Al", "Al", "N", "N", "N", "N", "N", "N", "N", "Ge", "Ge", "Ge", "Ge", "Rh", "Rh", "Rh", "Rh", "Rh", "Rh", "Rh", "Rh", "Ge", "Ge", "Ge", "Ge", "Rh", "Rh", "Rh", "Rh", "Rh", "Rh", "Rh", "Rh", "Ge", "Ge", "Ge", "Ge", "Rh", "Rh", "Rh", "Rh", "Rh", "Rh", "Rh", "Rh", "Ge", "Ge"], "cartesian_positions_angstrom": [[-1.792, 1.29, -15.343], [1.271, 3.947, -15.381], [-3.364, 3.128, -15.198], [-0.23, 5.718, -15.026], [2.626, 2.312, -14.209], [5.822, 5.083, -14.082], [2.449, 6.069, -13.91], [-0.893, 3.141, -13.882], [-2.598, 5.116, -12.994], [3.698, 4.263, -12.886], [-5.558, 2.503, -12.834], [0.668, 1.658, -12.77], [-0.342, 5.737, -12.663], [-3.177, 2.818, -12.724], [1.321, 4.003, -12.445], [-1.608, 1.051, -11.971], [-3.053, 5.364, -10.414], [-4.719, 2.679, -10.341], [3.031, 5.311, -10.294], [-7.701, 2.688, -10.288], [1.537, 2.765, -10.254], [0.068, 5.33, -10.2], [-1.579, 2.706, -10.14], [-1.515, 6.277, -9.706], [-1.566, 0.852, -9.701], [-3.146, 3.593, -9.686], [-6.214, 3.638, -9.662], [3.16, 3.547, -9.667], [1.571, 6.288, -9.634], [-0.041, 3.572, -9.57], [-1.551, 6.276, -7.786], [-1.56, 0.88, -7.766], [-3.129, 3.597, -7.775], [3.129, 3.573, -7.769], [-6.211, 3.601, -7.763], [1.563, 6.287, -7.744], [-0.005, 3.585, -7.695], [-0.002, 0.003, -7.19], [-1.576, 2.675, -7.182], [3.111, 5.37, -7.176], [-3.089, 5.378, -7.168], [0.001, 5.392, -7.166], [-4.666, 2.699, -7.165], [1.565, 2.696, -7.161], [-4.66, 2.694, -5.267], [-3.1, 5.38, -5.269], [-1.564, 2.684, -5.27], [-0.001, 5.387, -5.266], [-0.0, 0.0, -5.276], [1.559, 2.69, -5.263], [3.108, 5.375, -5.27], [-6.215, 3.587, -4.683], [3.11, 3.586, -4.681], [-3.107, 3.587, -4.681], [-1.552, 6.281, -4.681], [-1.552, 0.894, -4.686], [-0.005, 3.586, -4.692], [1.556, 6.277, -4.685], [-6.212, 3.586, -2.781], [3.106, 3.586, -2.781], [-3.106, 3.586, -2.781], [-1.553, 6.276, -2.781], [-1.553, 0.897, -2.781], [0.0, 3.586, -2.781], [1.553, 6.276, -2.781], [-4.659, 2.69, -2.193], [-3.106, 5.38, -2.193], [-1.553, 2.69, -2.193], [0.0, 5.38, -2.193], [0.0, 0.0, -2.193], [1.553, 2.69, -2.193], [3.106, 5.38, -2.193], [-4.659, 2.69, -0.294], [-3.106, 5.38, -0.294], [-1.553, 2.69, -0.294], [0.0, 5.38, -0.294], [0.0, 0.0, -0.294], [1.553, 2.69, -0.294], [3.106, 5.38, -0.294], [-6.212, 3.586, 0.294], [3.106, 3.586, 0.294], [-3.106, 3.586, 0.294], [-1.553, 6.276, 0.294], [-1.553, 0.897, 0.294], [0.0, 3.586, 0.294], [1.553, 6.276, 0.294], [-6.212, 3.586, 2.193], [3.106, 3.586, 2.193], [-3.106, 3.586, 2.193], [-1.553, 6.276, 2.193], [-1.553, 0.897, 2.193], [0.0, 3.586, 2.193], [1.553, 6.276, 2.193], [-4.659, 2.69, 2.781], [-3.106, 5.38, 2.781], [-1.553, 2.69, 2.781], [0.0, 5.38, 2.781], [0.0, 0.0, 2.781], [1.553, 2.69, 2.781], [3.106, 5.38, 2.781], [-4.656, 2.689, 4.688], [-3.104, 5.381, 4.683], [-1.546, 2.69, 4.685], [0.001, 5.38, 4.686], [0.002, -0.002, 4.679], [1.551, 2.688, 4.679], [3.109, 5.378, 4.686], [-6.215, 3.586, 5.267], [3.102, 3.58, 5.266], [-3.099, 3.589, 5.26], [-1.552, 6.28, 5.276], [-1.545, 0.895, 5.27], [0.006, 3.588, 5.275], [1.555, 6.272, 5.265], [-3.095, 3.592, 7.159], [3.096, 3.574, 7.165], [1.553, 6.268, 7.17], [-6.214, 3.582, 7.168], [-1.535, 0.899, 7.173], [0.008, 3.591, 7.184], [-1.55, 6.28, 7.184], [-4.652, 2.693, 7.705], [3.125, 5.369, 7.728], [-3.115, 5.389, 7.753], [-1.545, 2.694, 7.745], [-0.004, 5.383, 7.768], [1.55, 2.671, 7.787], [-7.754, 2.689, 7.801], [-4.61, 2.666, 9.589], [3.107, 5.386, 9.612], [-3.148, 5.373, 9.652], [-1.529, 2.76, 9.656], [0.018, 5.368, 9.703], [1.511, 2.651, 9.713], [-1.525, 8.054, 9.72], [1.586, 6.279, 10.112], [-3.11, 3.601, 10.143], [-1.528, 0.934, 10.202], [3.059, 3.592, 10.236], [-1.596, 6.257, 10.253], [0.008, 3.598, 10.258], [-6.149, 3.511, 10.292], [-1.906, 1.25, 12.048], [2.634, 3.866, 12.112], [-5.523, 3.162, 12.155], [-1.782, 5.844, 12.154], [1.906, 6.249, 12.233], [-3.017, 3.444, 12.265], [0.035, 4.183, 12.45], [4.531, 4.615, 13.464], [1.537, 2.237, 13.547], [-0.197, 6.793, 13.78], [-1.232, 2.17, 14.157], [1.843, 4.799, 14.634], [-3.589, 1.724, 14.671], [-4.288, 5.525, 14.864], [-0.562, 4.39, 14.903], [0.154, 0.414, 15.01], [-2.072, 6.11, 15.704], [-5.162, 3.325, 15.527], [0.749, 2.679, 16.249], [4.039, 5.546, 16.179], [0.502, 6.228, 16.549], [-2.467, 3.433, 16.386], [-4.296, 5.527, 17.289], [-7.402, 2.825, 17.448], [1.94, 4.6, 17.57], [-1.176, 1.931, 17.751], [-1.969, 5.922, 18.103], [-5.021, 3.267, 17.936], [-0.372, 4.165, 18.35], [-3.52, 1.448, 18.273], [1.361, 2.171, 19.144], [4.379, 4.91, 19.093], [0.157, 6.73, 19.35], [-3.065, 4.029, 19.337], [1.806, 4.713, 20.101], [-1.318, 2.045, 20.227], [-4.435, 5.64, 20.643], [-7.488, 2.995, 20.504]]}}], "notes_on_the_results": {"notes": ["the search could add or remove atoms at the chemical potentials given, as if from a reservoir, and the interface energy includes what that gained; had the two crystals been their only source, with pure elements left over, the same cells would give 2.36 J/m², or less if those elements reacted in turn"]}, "run_times": ["structure search with the learned potential PET-MAD, 2 runs (180 to 213 atoms): 853 to 891 s each on 16 vCPUs (AMD EPYC).", "r²SCAN relaxation in our DFT code, 2 runs (180 to 213 atoms): 255 to 679 s each on 16 vCPUs (AMD EPYC, Intel Xeon).", "r²SCAN single point in our DFT code (213 atoms): 1,655 s on 16 vCPUs (AMD EPYC).", "r²SCAN single point in our DFT code (180 atoms): 203 s on 16 vCPUs (AMD EPYC)."]}